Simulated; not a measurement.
{"formula": "Cs2BaP2O7", "space_group": "P2_1/c", "property": "Bader charges", "method": {"name": "r²SCAN, with Bader's analysis of the density", "program": "our DFT code", "known_error": "In our tests on over 100 crystals, our DFT code's and VASP's mean charges of an element differed by 0.01 e in the median, and by about 0.3 e at most, in perchlorates, where our DFT code's match a calculation with all the electrons."}, "notes": ["A Bader charge is not an oxidation state: in a salt it's usually smaller, and in an alloy it also counts how the atoms share the space.", "Our own script averages the atoms' charges, and gives any maximum of the density on a bond between two like atoms of a non-metal or metalloid to those atoms.", "The remaining notes are on the crystal's structure and ground state.", "The gap in r²SCAN is typically 20 to 30% too narrow, by our tests."], "values": {"mean_charges_e": {"Cs": 0.89, "Ba": 1.7, "P": 3.84, "O": -1.59}, "mean_basin_volumes_Å3": {"Cs": 35.2, "Ba": 25.4, "P": 2.9, "O": 17.6}}, "structure": {"cell": {"a": 10.812, "b": 6.219, "c": 15.263, "beta": 118.6}, "sites": [["Cs", "4e", 0.0142, 0.2386, 0.146], ["Cs", "4e", 0.4625, 0.2227, 0.3233], ["Ba", "4e", 0.264, 0.2403, 0.5104], ["P", "4e", 0.1753, 0.7448, 0.1405], ["P", "4e", 0.3198, 0.7211, 0.3634], ["O", "4e", 0.0153, 0.7337, 0.0808], ["O", "4e", 0.2023, 0.6941, 0.7529], ["O", "4e", 0.2373, 0.5665, 0.6112], ["O", "4e", 0.2468, 0.5313, 0.1452], ["O", "4e", 0.2689, 0.4998, 0.3751], ["O", "4e", 0.3099, 0.6098, 0.9317], ["O", "4e", 0.4614, 0.7166, 0.3648]], "relaxed_in": "r²SCAN", "starting_structure": "a measured one from the Crystallography Open Database"}, "ground_state": {"method": "r²SCAN", "program": "our DFT code", "energy_above_hull_meV_per_atom": 0, "magnetic_order": "none"}, "run_times": {"this_property": ["Our DFT code, r²SCAN single point with Bader charges (48 atoms, 50 k-points): 48 s on 16 vCPUs (AMD EPYC)."]}}